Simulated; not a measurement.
{"material": "amorphous Al₇₈Si₂₂ oxynitride with 7% N", "family": "silicate glasses and oxynitrides", "design": {"base": "Al", "second": "Si", "second_percent": 22, "third": null, "third_percent": 0, "fourth": null, "fourth_percent": 0, "nitrogen": 7}, "nominal_atomic_percent": {"Al": 30.52, "N": 4.26, "O": 56.61, "Si": 8.61}, "method": "One cell of this glass, which learned potentials quenched from the melt and DFT then relaxed. One cell's values scatter about the glass's. Springs kept the hot anions from pairing. So fast a quench leaves more disorder than a real glass has, and the composition may really crystallise or unmix. VASP then calculated the cells in r²SCAN+rVV10 at one k-point, without spin. A cell counts as relaxed if no force is over 0.15 eV/Å. A learned potential proposes how the ions follow a strain or a field, and directions in which it slides are pinned. That can leave one cell's modulus a fifth too high. The moduli are Voigt's averages, an upper bound. Neighbours are counted within 1.32 times the cation's usual distance to its three nearest anions, and their means are over the cations. The mean bond length averages each kind of bond's median. The formation energy is from the elements' crystals and molecules, whose runs had their own cutoff and k-meshes, with no correction. The electrons' responses are plain r²SCAN's. The spectrum is of independent electrons on a finer mesh, with the empty bands raised by HSE06's shift. Tauc's line is fitted where α is 30,000 to 200,000 per cm, and no gap is given where it ends well below the cells' lowest transitions. The index is at 633 nm, from ε∞ in a finite field, with that spectrum's dispersion.", "check_against_measurements": {"summary": "Against measurements on dense films and bulk glasses of oxides and oxynitrides, this method's mean error, and its root-mean-square error in a change, were: density 1% low and 5% (45 cases); Young's modulus 18% low and 21% (29 cases); index 1% high and 3% (34 cases); dielectric constant κ 3% low and 37% (76 cases); Tauc gap 13% low and 23% (31 cases, and 1 with no value). Over amorphous materials of all sorts, they were 1% high and 2% for 50 bond lengths, and 1% high and 13% for 53 coordination numbers. No formation energy or thermal conductivity was compared.", "properties": {"density": {"bar": "met", "least_change_taken_as_resolved": "12%"}, "Young's modulus": {"bar": "missed, with an error in a change of 21% (23% among films), against a bar of 11% and 64% for predicting no change", "least_change_taken_as_resolved": "26%"}, "refractive index": {"bar": "missed, with an error in a change of 4.1% among films, against a bar of 3.5% and 19% for predicting no change", "least_change_taken_as_resolved": "7%"}, "dielectric constant κ": {"bar": "missed, with an error in a change of 37% (45% among films), against a bar of 15% and 90% for predicting no change", "least_change_taken_as_resolved": "45%"}, "Tauc gap": {"bar": "missed, with an error in a change of 23%, against a bar of 9% and 39% for predicting no change", "least_change_taken_as_resolved": "26%"}, "mean bond length": {"bar": "missed, with an error in a change of 2.7% among films, against a bar of 2% and 22% for predicting no change", "least_change_taken_as_resolved": "4%"}, "mean coordination number": {"bar": "missed, with an error in a change of 13% (15% among films), against a bar of 10% and 69% for predicting no change", "least_change_taken_as_resolved": "17%"}}}, "atoms_in_the_cell": {"Al": 30, "N": 4, "O": 55, "Si": 8}, "density_g_per_cm3": 3.038, "youngs_modulus_gpa": 144.909, "mean_coordination": 4.579, "mean_bond_length_angstrom": 1.792, "formation_energy_ev_per_atom": -3.0, "static_dielectric_constant": 8.318, "refractive_index": 1.673, "tauc_gap_ev": 5.569, "bulk_modulus_gpa": 100.949, "shear_modulus_gpa": 57.469, "electronic_dielectric_constant": 2.758, "hse06_gap_between_levels_at_gamma_ev": 5.382, "failures": [], "structure_from_the_learned_potential": {"cubic_cell_side_angstrom": 10.252, "positions_angstrom": {"Al": [[5.643, 6.413, 1.278], [2.47, 5.21, 1.054], [1.762, 1.122, 0.861], [2.964, 2.532, 3.444], [6.815, 1.661, 6.57], [2.31, 8.506, 6.35], [10.168, 3.777, 7.354], [6.803, 1.868, 0.89], [5.107, 5.755, 4.606], [8.775, 7.305, 6.963], [9.219, 2.428, 4.964], [7.983, 9.613, 5.028], [9.343, 6.6, 9.484], [5.444, 8.89, 6.491], [0.168, 7.594, 1.637], [5.054, 3.754, 7.261], [5.148, 4.394, 9.939], [1.814, 1.736, 5.757], [9.346, 3.395, 9.837], [2.217, 3.443, 8.789], [2.025, 6.755, 3.727], [9.265, 2.265, 1.958], [8.568, 0.617, 9.134], [4.227, 1.477, 0.138], [1.056, 9.722, 4.103], [2.687, 4.96, 5.67], [0.589, 4.473, 2.806], [8.299, 5.238, 1.772], [9.778, 0.252, 6.736], [1.673, 6.268, 8.019]], "N": [[1.353, 6.238, 2.086], [8.831, 4.69, 8.699], [8.427, 1.931, 0.143], [4.876, 2.064, 3.528]], "O": [[5.459, 2.768, 0.23], [2.528, 6.672, 6.506], [0.471, 2.919, 8.872], [2.004, 9.946, 10.198], [5.42, 7.643, 5.205], [8.044, 7.522, 8.77], [8.998, 6.628, 1.008], [9.973, 2.957, 3.493], [8.721, 9.019, 6.525], [1.9, 5.235, 9.592], [1.608, 4.472, 7.214], [5.725, 8.299, 8.029], [0.158, 2.138, 6.334], [6.826, 3.466, 7.212], [2.187, 8.324, 4.515], [2.185, 3.728, 2.256], [0.31, 1.212, 1.652], [9.02, 5.338, 3.366], [9.294, 4.215, 5.788], [7.329, 8.784, 3.662], [3.974, 3.819, 8.626], [4.756, 9.438, 3.342], [6.488, 10.198, 5.871], [1.113, 9.931, 6.031], [2.648, 2.345, 10.168], [6.732, 5.046, 1.089], [2.571, 3.227, 5.05], [6.025, 7.776, 0.35], [2.557, 1.678, 7.374], [7.528, 6.043, 6.689], [5.572, 6.865, 2.96], [10.216, 6.675, 7.907], [6.041, 5.207, 8.699], [4.211, 5.449, 0.796], [4.441, 0.537, 8.966], [9.257, 0.564, 4.798], [9.605, 4.016, 1.272], [0.261, 8.825, 2.832], [7.362, 2.336, 4.964], [1.929, 8.303, 8.151], [3.316, 1.0, 1.836], [6.143, 4.47, 3.95], [3.821, 9.691, 6.591], [5.033, 1.906, 6.832], [9.508, 7.013, 5.358], [8.302, 1.234, 7.467], [3.412, 5.773, 4.111], [0.302, 7.99, 10.138], [7.29, 9.839, 9.582], [10.146, 10.116, 8.566], [2.013, 1.037, 4.095], [0.989, 5.334, 4.508], [7.407, 2.499, 2.478], [5.654, 0.581, 1.29], [4.508, 4.866, 6.08]], "Si": [[1.06, 9.126, 9.245], [7.381, 4.923, 7.831], [4.731, 0.629, 2.631], [6.351, 2.905, 3.754], [3.935, 0.852, 7.504], [9.605, 5.539, 4.865], [5.825, 8.275, 3.713], [6.711, 8.367, 9.28]]}}, "structure_relaxed_by_dft": {"cubic_cell_side_angstrom": 10.25, "positions_angstrom": {"Al": [[5.635, 6.407, 1.285], [2.466, 5.215, 1.055], [1.767, 1.118, 0.863], [2.959, 2.534, 3.444], [6.813, 1.668, 6.568], [2.312, 8.505, 6.343], [10.174, 3.775, 7.35], [6.805, 1.865, 0.889], [5.106, 5.753, 4.607], [8.777, 7.309, 6.964], [9.219, 2.43, 4.963], [7.983, 9.611, 5.032], [9.348, 6.597, 9.482], [5.435, 8.888, 6.495], [0.154, 7.596, 1.637], [5.066, 3.776, 7.276], [5.146, 4.397, 9.94], [1.812, 1.727, 5.753], [9.351, 3.391, 9.836], [2.221, 3.432, 8.783], [2.021, 6.752, 3.726], [9.264, 2.26, 1.961], [8.565, 0.617, 9.128], [4.23, 1.474, 0.144], [1.061, 9.719, 4.098], [2.685, 4.957, 5.663], [0.587, 4.471, 2.802], [8.295, 5.231, 1.772], [9.781, 0.256, 6.735], [1.678, 6.267, 8.017]], "N": [[1.345, 6.241, 2.084], [8.835, 4.688, 8.696], [8.434, 1.928, 0.151], [4.875, 2.07, 3.531]], "O": [[5.463, 2.767, 0.222], [2.524, 6.671, 6.497], [0.473, 2.916, 8.866], [2.005, 9.934, 10.208], [5.417, 7.642, 5.211], [8.038, 7.507, 8.766], [8.992, 6.618, 1.004], [9.97, 2.962, 3.491], [8.721, 9.021, 6.529], [1.896, 5.241, 9.589], [1.614, 4.469, 7.213], [5.709, 8.286, 8.032], [0.159, 2.138, 6.333], [6.838, 3.467, 7.196], [2.186, 8.323, 4.511], [2.19, 3.734, 2.261], [0.314, 1.21, 1.658], [9.014, 5.337, 3.366], [9.299, 4.213, 5.792], [7.321, 8.789, 3.667], [3.97, 3.816, 8.628], [4.743, 9.435, 3.342], [6.485, 10.195, 5.877], [1.118, 9.938, 6.027], [2.649, 2.337, 10.163], [6.724, 5.041, 1.081], [2.562, 3.224, 5.051], [6.029, 7.765, 0.355], [2.551, 1.685, 7.377], [7.531, 6.047, 6.679], [5.567, 6.864, 2.963], [10.215, 6.678, 7.902], [6.028, 5.188, 8.671], [4.206, 5.449, 0.796], [4.445, 0.538, 8.966], [9.253, 0.567, 4.807], [9.605, 4.013, 1.274], [0.245, 8.826, 2.838], [7.363, 2.334, 4.962], [1.923, 8.303, 8.142], [3.323, 1.006, 1.831], [6.154, 4.48, 3.949], [3.819, 9.699, 6.589], [5.036, 1.918, 6.84], [9.515, 7.018, 5.361], [8.303, 1.238, 7.464], [3.412, 5.775, 4.108], [0.288, 7.992, 10.133], [7.292, 9.83, 9.569], [10.146, 10.119, 8.563], [2.016, 1.034, 4.089], [0.992, 5.331, 4.51], [7.405, 2.5, 2.478], [5.663, 0.577, 1.297], [4.505, 4.86, 6.075]], "Si": [[1.058, 9.124, 9.243], [7.391, 4.922, 7.821], [4.732, 0.634, 2.637], [6.35, 2.908, 3.755], [3.935, 0.861, 7.505], [9.604, 5.54, 4.867], [5.815, 8.274, 3.716], [6.707, 8.358, 9.278]]}}, "run_times": ["melt and quench on the learned potential PET-MAD-S 1.6 (with VASP's single points, to correct its pressure), 6 runs (97 to 102 atoms): 3,824 to 9,994 s each on 4 vCPUs (AMD EPYC, Intel Xeon).", "r²SCAN+rVV10 relaxation in VASP, 6 runs (97 to 102 atoms): 157 to 590 s each on 16 vCPUs (AMD EPYC, Intel Xeon).", "r²SCAN response to a field in VASP, 4 runs (97 to 102 atoms): 595 to 889 s each on 16 vCPUs (AMD EPYC, Intel Xeon).", "r²SCAN+rVV10 force constants in VASP, 4 runs (97 to 102 atoms): 311 to 530 s each on 16 vCPUs (AMD EPYC, Intel Xeon).", "r²SCAN+rVV10 elastic constants in VASP, 6 runs (97 to 102 atoms): 584 to 1,035 s each on 16 vCPUs (AMD EPYC).", "HSE06 levels in VASP, 4 runs (97 to 102 atoms): 117 to 137 s each on 16 vCPUs (AMD EPYC, Intel Xeon).", "r²SCAN optical spectrum in VASP, 4 runs (97 to 102 atoms): 285 to 444 s each on 16 vCPUs (AMD EPYC, Intel Xeon)."]}